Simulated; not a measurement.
{"guest": "Hf", "face": "Al₃Ta(110)", "about": "Hf in place of Al, from the face inwards. That bears on whether it gathers at the face of a growing film of Al3Ta, or is buried in it. The face was cut from the crystal with a = 3.85, c = 8.55 Å, with Al outermost.", "method": "Plane-wave PAW DFT in VASP 6.6.1, with its usual datasets at 450 eV. rev-vdW-DF2 made the structures, from the proposals of the learned potential PET-MAD. RPBE, BEEF-vdW and r²SCAN+rVV10 are single points on those, with all lengths scaled to each one's own lattice. The face is an ideal one, in a small cell with no other defect, and energies are electronic unless they say otherwise. The slab is Al42Ta12, 10.8 Å thick with its lowest 18 atoms held, in a cell of 0.70 nm² by 24.4 Å. Its k-mesh is 3×3 for structures and 4×4 shifted for energies, which are extrapolated from a Gaussian smearing of 0.2 eV, and have a dipole correction. The slab's runs have no spin, and each state was tested for a magnet from one start in rev-vdW-DF2. Against rev-vdW-DF2's, lengths are +0.9% in RPBE, +0.2% in BEEF-vdW, -0.5% in r²SCAN+rVV10. The guest is counted from solid Hf, and the atom that it replaces from solid Al, which needn't be in equilibrium with this compound.", "search": "One Al atom was replaced in each of 4 of its planes, which belong to 2 unlike sublattices. Energies are compared within each. At each site, PET-MAD relaxed 32 starts up to 1.5 Å off the site, and DFT the lowest one or two that stayed within 2.4 Å of it and left the other atoms on theirs. Any structure in which whole planes of the film had slid was set aside, even if lower, since these values are for the unfaulted film. The guest may be lower between the atoms, on top of the face, or where a neighbour has filled the site, none of which is sought here, and nor is any barrier.", "known_errors": ["Our check against measurements, mostly quoted ones, had only lone atoms in pure metals, with no halogen and only two on a lattice site. It added the interstitials' zero-point energies. For the deepest H's energy against the enthalpy of solution in the bulk, in 14 cases (H), rev-vdW-DF2 was off by a mean 0.11 eV (24% of their mean size), and by 21% in the changes between them, which met our mark. The first figure is 42% in RPBE, 52% in BEEF-vdW and 23% in r²SCAN+rVV10. For the face's state against the deepest, beside the enthalpy of segregation, in 15 cases (C, S, Si and H), rev-vdW-DF2 was off by a mean 0.29 eV (23% of their mean size), and by 56% in the changes between them, which missed our mark. The first figure is 25% in RPBE, 25% in BEEF-vdW and 30% in r²SCAN+rVV10. Those on a lattice site were off by 0.70 eV (50%) and 0.75 eV (79%), against measurements that we had marked beforehand as weak.", "In random samples, the differences between a case's states and tops moved by a mean 0.01 eV (1% of their mean size) and at most 0.10 eV, in 174 cases, with two more k-points each way in rev-vdW-DF2. Lone atoms' formation energies then moved by a mean 0.01 eV (1% of their mean size) and at most 0.14 eV, in 171 cases. The Bader charges' grid wasn't tested.", "Our DFT code, a second code with its own datasets, differed on the energies between states and tops by a mean 0.02 eV (1% of their mean size) and at most 0.14 eV, in 122 cases, and in r²SCAN+rVV10 by a mean 0.02 eV (1% of their mean size) and at most 0.15 eV, in 122 cases. It didn't repeat the formation energies.", "On lattice sites, a larger slab moved those differences in rev-vdW-DF2 by a mean 0.11 eV (13% of their mean size) and at most 0.53 eV, in 18 cases, and the formation energies by a mean 0.09 eV (5% of their mean size) and at most 0.59 eV, in 20 cases.", "Between the atoms, a larger slab moved those differences in rev-vdW-DF2 by a mean 0.08 eV (4% of their mean size) and at most 0.37 eV, in 9 cases, and the formation energies by a mean 0.05 eV (4% of their mean size) and at most 0.20 eV, in 9 cases.", "With three times the starts, on the same potential, 1 of 119 states and 1 of 15 tops were new or over 0.05 eV lower."], "sites": [{"site_under_the_outermost_atoms_Å": 0.0, "sublattice": "A", "the_guest_lies": "in the site", "formation_energy_eV": {"rev-vdW-DF2": 1.37, "RPBE": 1.23, "BEEF-vdW": 1.31, "r²SCAN+rVV10": 1.43, "range": "0.20 eV, 15% of their mean size", "signs": "agree"}, "energy_over_that_at_5.3_Å_eV": {"rev-vdW-DF2": 0.12, "RPBE": 0.02, "BEEF-vdW": 0.03, "r²SCAN+rVV10": 0.06, "range": "0.10 eV, of values near zero", "signs": "too near zero to tell"}, "in_rev-vdW-DF2": {"move_off_the_site_Å": 0.32, "height_over_the_clean_face's_outermost_atoms_Å": 0.32, "nearest_neighbours_Å": {"Al": [2.79, 2.79, 2.87, 2.88, 2.88], "Ta": [2.95, 2.95]}, "bader_charge_e": 0.59, "largest_move_of_a_film_atom_Å": 0.08, "it_and_its_neighbours_Å": "Hf 0.00 0.00 0.32; Al 0.00 -2.78 0.05; Al 0.00 2.78 0.04; Al 0.00 0.00 -2.55; Al 2.10 1.38 -1.09; Al -2.10 -1.38 -1.09; Ta 2.12 -1.34 -1.24; Ta -2.12 1.34 -1.24"}}, {"site_under_the_outermost_atoms_Å": 1.1, "sublattice": "B", "the_guest_lies": "in the site", "formation_energy_eV": {"rev-vdW-DF2": 0.66, "RPBE": 0.63, "BEEF-vdW": 0.69, "r²SCAN+rVV10": 0.75, "range": "0.12 eV, 18% of their mean size", "signs": "agree"}, "energy_over_that_at_4.0_Å_eV": {"rev-vdW-DF2": 0.03, "RPBE": -0.02, "BEEF-vdW": -0.01, "r²SCAN+rVV10": -0.02, "range": "0.05 eV, of values near zero", "signs": "too near zero to tell"}, "in_rev-vdW-DF2": {"move_off_the_site_Å": 0.12, "height_over_the_clean_face's_outermost_atoms_Å": -1.18, "nearest_neighbours_Å": {"Al": [2.81, 2.81, 2.81, 2.81, 2.92, 2.92, 2.93, 2.93], "Ta": [2.82, 2.82, 2.89]}, "bader_charge_e": 0.75, "largest_move_of_a_film_atom_Å": 0.11, "it_and_its_neighbours_Å": "Hf 0.00 0.00 -1.18; Al 2.11 -1.38 0.07; Al -2.11 -1.38 0.07; Al -2.11 1.38 0.07; Al 2.11 1.38 0.07; Ta 0.00 2.82 -1.23; Ta 0.00 -2.82 -1.23; Ta 0.00 0.00 -4.06; Al -2.13 -1.38 -2.62; Al -2.13 1.38 -2.62; Al 2.13 1.38 -2.62; Al 2.13 -1.38 -2.62"}}, {"site_under_the_outermost_atoms_Å": 4.0, "sublattice": "B", "the_guest_lies": "in the site", "formation_energy_eV": {"rev-vdW-DF2": 0.63, "RPBE": 0.66, "BEEF-vdW": 0.71, "r²SCAN+rVV10": 0.77, "range": "0.14 eV, 20% of their mean size", "signs": "agree"}, "in_rev-vdW-DF2": {"move_off_the_site_Å": 0.08, "height_over_the_clean_face's_outermost_atoms_Å": -3.89, "nearest_neighbours_Å": {"Ta": [2.82, 2.82, 2.85, 2.85], "Al": [2.86, 2.86, 2.86, 2.86, 2.91, 2.91, 2.91, 2.91]}, "bader_charge_e": 0.69, "largest_move_of_a_film_atom_Å": 0.22, "it_and_its_neighbours_Å": "Hf 0.00 0.00 -3.89; Ta 0.00 -2.81 -3.96; Ta 0.00 2.82 -3.96; Ta 0.00 0.00 -1.04; Ta 0.00 0.00 -6.74; Al 2.12 1.38 -2.55; Al -2.12 1.38 -2.55; Al 2.12 -1.38 -2.55; Al -2.12 -1.38 -2.55; Al 2.12 -1.38 -5.33; Al -2.12 -1.38 -5.33; Al -2.12 1.38 -5.33; Al 2.12 1.38 -5.33"}}, {"site_under_the_outermost_atoms_Å": 5.3, "sublattice": "A", "the_guest_lies": "in the site", "formation_energy_eV": {"rev-vdW-DF2": 1.25, "RPBE": 1.21, "BEEF-vdW": 1.28, "r²SCAN+rVV10": 1.37, "range": "0.16 eV, 13% of their mean size", "signs": "agree"}, "in_rev-vdW-DF2": {"move_off_the_site_Å": 0.07, "height_over_the_clean_face's_outermost_atoms_Å": -5.27, "nearest_neighbours_Å": {"Al": [2.78, 2.79, 2.79, 2.8, 2.89, 2.89, 2.9, 2.9], "Ta": [2.87, 2.87, 2.89, 2.89]}, "bader_charge_e": 0.79, "largest_move_of_a_film_atom_Å": 0.15, "it_and_its_neighbours_Å": "Hf 0.00 0.00 -5.27; Al 0.00 0.00 -2.48; Al 0.00 -2.79 -5.32; Al 0.00 2.79 -5.32; Al 0.00 0.00 -8.07; Ta 2.14 -1.37 -3.92; Ta -2.14 1.37 -3.92; Al -2.16 -1.36 -3.92; Al 2.16 1.36 -3.92; Ta 2.14 1.37 -6.66; Ta -2.14 -1.37 -6.66; Al -2.14 1.36 -6.68; Al 2.14 -1.36 -6.68"}}], "run_times": ["rev-vdW-DF2 single points on a crystal at several volumes in VASP, 3 runs (1 to 4 atoms): 280 to 444 s each on 16 vCPUs (AMD EPYC, Intel Xeon).", "RPBE single points on a crystal at several volumes in VASP, 3 runs (1 to 4 atoms): 19 to 73 s each on 16 vCPUs (AMD EPYC).", "BEEF-vdW single points on a crystal at several volumes in VASP, 3 runs (1 to 4 atoms): 347 to 571 s each on 16 vCPUs (AMD EPYC).", "r²SCAN+rVV10 single points on a crystal at several volumes in VASP, 3 runs (1 to 4 atoms): 100 to 334 s each on 16 vCPUs (AMD EPYC, Intel Xeon).", "a search with the learned potential PET-MAD, 5 runs (54 atoms): 38 to 99 s each on 16 vCPUs (AMD EPYC, Intel Xeon).", "rev-vdW-DF2 relaxation of a slab in VASP, with the learned potential PET-MAD choosing the steps, 6 runs (54 atoms): 358 to 774 s each on 16 vCPUs (AMD EPYC, Intel Xeon).", "rev-vdW-DF2 single point on a slab in VASP, with Bader's charges by critic2, 5 runs (54 atoms): 293 to 444 s each on 16 vCPUs (AMD EPYC, Intel Xeon).", "RPBE, BEEF-vdW and r²SCAN+rVV10 single points on a slab in VASP, 5 runs (54 atoms): 1,260 to 1,918 s each on 16 vCPUs (AMD EPYC).", "rev-vdW-DF2 test for spin in VASP, 5 runs (54 atoms): 624 to 5,991 s each on 16 vCPUs (AMD EPYC, Intel Xeon)."]}